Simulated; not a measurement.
{"formula": "KPuP2S7", "space_group": "P2_1/c", "property": "infrared spectrum", "method": {"name": "r²SCAN, from the harmonic vibrations at Γ and the Born charges, with those charges from Berry phases, and with the electronic permittivity in PBEsol+U (U = 4 eV on Pu)", "program": "dft", "known_error": "In our tests of r²SCAN on 200 measured infrared and Raman lines of 41 crystals, half of the frequencies were within 1.6% and nine in ten within 7%, soft ones worst, but no intensity was compared with a measurement; none of those tests was on a magnet."}, "notes": ["By symmetry, the optical modes are 33Ag + 33Bg, seen in Raman spectra alone; and 32Au + 31Bu, seen in infrared spectra alone.", "Only a few kinds of bond are examined in naming a mode's motion, so it may also stretch others.", "The lines are at their harmonic, transverse frequencies. Stability away from Γ wasn't calculated. Intensities are areas, averaged over directions and for a mole of the formula as it's written. A relative one has the largest as 100, and is null where symmetry forbids the line. Brackets give the direction of the field that is absorbed. Only the main shares of the kinetic energy are given.", "The values leave out spin–orbit coupling.", "The remaining notes are on the crystal's structure and ground state.", "A partly filled 5f shell has several states in r²SCAN, and a calculation can end in one that is up to 0.1 eV per atom above the lowest, with another gap and another ranking of the magnetic orders.", "r²SCAN puts the filled 5f levels of plutonium too high and the empty ones too low, so the real gap may be much wider than r²SCAN's.", "With spin–orbit coupling a gap in r²SCAN is usually too narrow, so it needn't be nearer the real one than the gap without.", "r²SCAN can choose the wrong magnetic order, or give one to a crystal that really has none."], "caution": "Some of these results are doubtful; see the notes after them.", "values": {"infrared_active_lines": 63, "strongest_line_cm-1": 464, "its_intensity_km_per_mol": 463, "total_intensity_km_per_mol": 3145, "highest_polar_longitudinal_frequency_cm-1": 631, "lines": [{"frequency_cm-1": 32, "symmetry": "Au (∥ b)", "relative_intensity": 0, "raman_active": false, "kinetic_energy": "S 50%, Pu 37%"}, {"frequency_cm-1": 43, "symmetry": "Bg", "relative_intensity": null, "raman_active": true, "kinetic_energy": "Pu 51%, S 30%"}, {"frequency_cm-1": 46, "symmetry": "Au (∥ b)", "relative_intensity": 0, "raman_active": false, "kinetic_energy": "Pu 47%, S 37%"}, {"frequency_cm-1": 48, "symmetry": "Ag", "relative_intensity": null, "raman_active": true, "kinetic_energy": "Pu 68%, S 24%"}, {"frequency_cm-1": 51, "symmetry": "Ag", "relative_intensity": null, "raman_active": true, "kinetic_energy": "Pu 60%, S 29%"}, {"frequency_cm-1": 52, "symmetry": "Bg", "relative_intensity": null, "raman_active": true, "kinetic_energy": "S 42%, Pu 40%"}, {"frequency_cm-1": 53, "symmetry": "Bu (⊥ b)", "relative_intensity": 0, "raman_active": false, "kinetic_energy": "Pu 63%, S 24%"}, {"frequency_cm-1": 62, "symmetry": "Bu (⊥ b)", "relative_intensity": 2, "raman_active": false, "kinetic_energy": "K 65%, S 20%"}, {"frequency_cm-1": 62, "symmetry": "Bg", "relative_intensity": null, "raman_active": true, "kinetic_energy": "Pu 63%, S 29%"}, {"frequency_cm-1": 63, "symmetry": "Ag", "relative_intensity": null, "raman_active": true, "kinetic_energy": "K 51%, Pu 31%, S 16%"}, {"frequency_cm-1": 67, "symmetry": "Au (∥ b)", "relative_intensity": 1, "raman_active": false, "kinetic_energy": "K 46%, S 35%, Pu 16%"}, {"frequency_cm-1": 69, "symmetry": "Ag", "relative_intensity": null, "raman_active": true, "kinetic_energy": "K 52%, Pu 36%"}, {"frequency_cm-1": 72, "symmetry": "Bg", "relative_intensity": null, "raman_active": true, "kinetic_energy": "K 59%, Pu 23%"}, {"frequency_cm-1": 73, "symmetry": "Au (∥ b)", "relative_intensity": 0, "raman_active": false, "kinetic_energy": "K 58%, S 29%"}, {"frequency_cm-1": 76, "symmetry": "Au (∥ b)", "relative_intensity": 0, "raman_active": false, "kinetic_energy": "Pu 33%, K 33%, S 27%"}, {"frequency_cm-1": 76, "symmetry": "Bu (⊥ b)", "relative_intensity": 1, "raman_active": false, "kinetic_energy": "K 59%, S 27%"}, {"frequency_cm-1": 77, "symmetry": "Ag", "relative_intensity": null, "raman_active": true, "kinetic_energy": "K 46%, S 24%, Pu 22%"}, {"frequency_cm-1": 79, "symmetry": "Bg", "relative_intensity": null, "raman_active": true, "kinetic_energy": "S 50%, K 23%, P 15%"}, {"frequency_cm-1": 86, "symmetry": "Ag", "relative_intensity": null, "raman_active": true, "kinetic_energy": "K 51%, S 39%"}, {"frequency_cm-1": 86, "symmetry": "Bg", "relative_intensity": null, "raman_active": true, "kinetic_energy": "S 56%, K 25%"}, {"frequency_cm-1": 89, "symmetry": "Bu (⊥ b)", "relative_intensity": 13, "raman_active": false, "kinetic_energy": "K 58%, S 34%"}, {"frequency_cm-1": 90, "symmetry": "Au (∥ b)", "relative_intensity": 3, "raman_active": false, "kinetic_energy": "K 49%, S 37%"}, {"frequency_cm-1": 93, "symmetry": "Bg", "relative_intensity": null, "raman_active": true, "kinetic_energy": "K 66%, Pu 19%"}, {"frequency_cm-1": 94, "symmetry": "Bu (⊥ b)", "relative_intensity": 4, "raman_active": false, "kinetic_energy": "S 43%, K 31%, Pu 15%"}, {"frequency_cm-1": 98, "symmetry": "Ag", "relative_intensity": null, "raman_active": true, "kinetic_energy": "K 41%, S 38%, Pu 16%"}, {"frequency_cm-1": 98, "symmetry": "Bg", "relative_intensity": null, "raman_active": true, "kinetic_energy": "S 59%, K 21%"}, {"frequency_cm-1": 98, "symmetry": "Au (∥ b)", "relative_intensity": 0, "raman_active": false, "kinetic_energy": "S 58%, K 23%"}, {"frequency_cm-1": 100, "symmetry": "Bu (⊥ b)", "relative_intensity": 11, "raman_active": false, "kinetic_energy": "S 54%, Pu 32%"}, {"frequency_cm-1": 101, "symmetry": "Ag", "relative_intensity": null, "raman_active": true, "kinetic_energy": "S 64%, K 19%"}, {"frequency_cm-1": 104, "symmetry": "Bu (⊥ b)", "relative_intensity": 1, "raman_active": false, "kinetic_energy": "S 61%, K 22%"}, {"frequency_cm-1": 105, "symmetry": "Ag", "relative_intensity": null, "raman_active": true, "kinetic_energy": "S 77%"}, {"frequency_cm-1": 108, "symmetry": "Au (∥ b)", "relative_intensity": 0, "raman_active": false, "kinetic_energy": "S 43%, K 27%, Pu 21%"}, {"frequency_cm-1": 109, "symmetry": "Bg", "relative_intensity": null, "raman_active": true, "kinetic_energy": "K 42%, S 41%"}, {"frequency_cm-1": 110, "symmetry": "Ag", "relative_intensity": null, "raman_active": true, "kinetic_energy": "S 74%", "motion": "shifts P₂S₇ groups"}, {"frequency_cm-1": 115, "symmetry": "Bg", "relative_intensity": null, "raman_active": true, "kinetic_energy": "S 65%, K 17%"}, {"frequency_cm-1": 115, "symmetry": "Bu (⊥ b)", "relative_intensity": 16, "raman_active": false, "kinetic_energy": "S 69%"}, {"frequency_cm-1": 116, "symmetry": "Au (∥ b)", "relative_intensity": 23, "raman_active": false, "kinetic_energy": "S 48%, Pu 25%, K 16%"}, {"frequency_cm-1": 120, "symmetry": "Au (∥ b)", "relative_intensity": 0, "raman_active": false, "kinetic_energy": "S 76%", "motion": "turns P₂S₇ groups"}, {"frequency_cm-1": 126, "symmetry": "Ag", "relative_intensity": null, "raman_active": true, "kinetic_energy": "S 68%"}, {"frequency_cm-1": 127, "symmetry": "Bg", "relative_intensity": null, "raman_active": true, "kinetic_energy": "S 74%, P 19%"}, {"frequency_cm-1": 127, "symmetry": "Au (∥ b)", "relative_intensity": 2, "raman_active": false, "kinetic_energy": "S 82%"}, {"frequency_cm-1": 129, "symmetry": "Bu (⊥ b)", "relative_intensity": 5, "raman_active": false, "kinetic_energy": "S 70%"}, {"frequency_cm-1": 130, "symmetry": "Bu (⊥ b)", "relative_intensity": 5, "raman_active": false, "kinetic_energy": "S 68%"}, {"frequency_cm-1": 131, "symmetry": "Bg", "relative_intensity": null, "raman_active": true, "kinetic_energy": "S 72%, P 15%"}, {"frequency_cm-1": 134, "symmetry": "Ag", "relative_intensity": null, "raman_active": true, "kinetic_energy": "S 67%, P 20%"}, {"frequency_cm-1": 136, "symmetry": "Ag", "relative_intensity": null, "raman_active": true, "kinetic_energy": "S 83%", "motion": "bends P₂S₇ groups"}, {"frequency_cm-1": 136, "symmetry": "Bg", "relative_intensity": null, "raman_active": true, "kinetic_energy": "S 81%"}, {"frequency_cm-1": 138, "symmetry": "Bu (⊥ b)", "relative_intensity": 2, "raman_active": false, "kinetic_energy": "S 75%, P 16%"}, {"frequency_cm-1": 139, "symmetry": "Au (∥ b)", "relative_intensity": 0, "raman_active": false, "kinetic_energy": "S 74%", "motion": "bends P₂S₇ groups"}, {"frequency_cm-1": 146, "symmetry": "Au (∥ b)", "relative_intensity": 2, "raman_active": false, "kinetic_energy": "S 70%, Pu 20%", "motion": "bends P₂S₇ groups"}, {"frequency_cm-1": 149, "symmetry": "Ag", "relative_intensity": null, "raman_active": true, "kinetic_energy": "S 87%", "motion": "bends P₂S₇ groups"}, {"frequency_cm-1": 152, "symmetry": "Bu (⊥ b)", "relative_intensity": 4, "raman_active": false, "kinetic_energy": "S 79%", "motion": "stretches Pu–S"}, {"frequency_cm-1": 157, "symmetry": "Bg", "relative_intensity": null, "raman_active": true, "kinetic_energy": "S 79%", "motion": "bends P₂S₇ groups"}, {"frequency_cm-1": 160, "symmetry": "Bu (⊥ b)", "relative_intensity": 0, "raman_active": false, "kinetic_energy": "S 92%", "motion": "bends P₂S₇ groups"}, {"frequency_cm-1": 166, "symmetry": "Au (∥ b)", "relative_intensity": 0, "raman_active": false, "kinetic_energy": "S 98%", "motion": "bends P₂S₇ groups"}, {"frequency_cm-1": 166, "symmetry": "Bg", "relative_intensity": null, "raman_active": true, "kinetic_energy": "S 89%", "motion": "bends P₂S₇ groups"}, {"frequency_cm-1": 167, "symmetry": "Ag", "relative_intensity": null, "raman_active": true, "kinetic_energy": "S 91%", "motion": "bends P₂S₇ groups"}, {"frequency_cm-1": 169, "symmetry": "Au (∥ b)", "relative_intensity": 0, "raman_active": false, "kinetic_energy": "S 81%", "motion": "bends P₂S₇ groups"}, {"frequency_cm-1": 170, "symmetry": "Bg", "relative_intensity": null, "raman_active": true, "kinetic_energy": "S 90%", "motion": "bends P₂S₇ groups"}, {"frequency_cm-1": 170, "symmetry": "Ag", "relative_intensity": null, "raman_active": true, "kinetic_energy": "S 84%", "motion": "bends P₂S₇ groups"}, {"frequency_cm-1": 171, "symmetry": "Bu (⊥ b)", "relative_intensity": 2, "raman_active": false, "kinetic_energy": "S 89%", "motion": "bends P₂S₇ groups"}, {"frequency_cm-1": 172, "symmetry": "Bu (⊥ b)", "relative_intensity": 5, "raman_active": false, "kinetic_energy": "S 83%", "motion": "bends P₂S₇ groups"}, {"frequency_cm-1": 174, "symmetry": "Bg", "relative_intensity": null, "raman_active": true, "kinetic_energy": "S 87%", "motion": "bends P₂S₇ groups"}, {"frequency_cm-1": 174, "symmetry": "Au (∥ b)", "relative_intensity": 0, "raman_active": false, "kinetic_energy": "S 85%", "motion": "bends P₂S₇ groups"}, {"frequency_cm-1": 175, "symmetry": "Ag", "relative_intensity": null, "raman_active": true, "kinetic_energy": "S 95%", "motion": "bends P₂S₇ groups"}, {"frequency_cm-1": 190, "symmetry": "Ag", "relative_intensity": null, "raman_active": true, "kinetic_energy": "S 90%", "motion": "bends P₂S₇ groups"}, {"frequency_cm-1": 195, "symmetry": "Bu (⊥ b)", "relative_intensity": 0, "raman_active": false, "kinetic_energy": "S 93%", "motion": "bends P₂S₇ groups"}, {"frequency_cm-1": 201, "symmetry": "Bg", "relative_intensity": null, "raman_active": true, "kinetic_energy": "S 90%", "motion": "bends P₂S₇ groups"}, {"frequency_cm-1": 201, "symmetry": "Au (∥ b)", "relative_intensity": 0, "raman_active": false, "kinetic_energy": "S 97%", "motion": "bends P₂S₇ groups"}, {"frequency_cm-1": 204, "symmetry": "Bu (⊥ b)", "relative_intensity": 5, "raman_active": false, "kinetic_energy": "S 97%", "motion": "bends P₂S₇ groups"}, {"frequency_cm-1": 208, "symmetry": "Au (∥ b)", "relative_intensity": 0, "raman_active": false, "kinetic_energy": "S 89%", "motion": "bends P₂S₇ groups"}, {"frequency_cm-1": 212, "symmetry": "Ag", "relative_intensity": null, "raman_active": true, "kinetic_energy": "S 97%", "motion": "bends P₂S₇ groups"}, {"frequency_cm-1": 214, "symmetry": "Bg", "relative_intensity": null, "raman_active": true, "kinetic_energy": "S 94%", "motion": "bends P₂S₇ groups"}, {"frequency_cm-1": 242, "symmetry": "Au (∥ b)", "relative_intensity": 7, "raman_active": false, "kinetic_energy": "S 87%", "motion": "bends P₂S₇ groups"}, {"frequency_cm-1": 244, "symmetry": "Bg", "relative_intensity": null, "raman_active": true, "kinetic_energy": "S 84%, P 15%", "motion": "bends P₂S₇ groups"}, {"frequency_cm-1": 244, "symmetry": "Bu (⊥ b)", "relative_intensity": 0, "raman_active": false, "kinetic_energy": "S 87%", "motion": "bends P₂S₇ groups"}, {"frequency_cm-1": 247, "symmetry": "Au (∥ b)", "relative_intensity": 4, "raman_active": false, "kinetic_energy": "S 86%", "motion": "bends P₂S₇ groups"}, {"frequency_cm-1": 250, "symmetry": "Ag", "relative_intensity": null, "raman_active": true, "kinetic_energy": "S 86%", "motion": "bends P₂S₇ groups"}, {"frequency_cm-1": 251, "symmetry": "Bu (⊥ b)", "relative_intensity": 41, "raman_active": false, "kinetic_energy": "S 82%, P 18%", "motion": "bends P₂S₇ groups"}, {"frequency_cm-1": 251, "symmetry": "Bg", "relative_intensity": null, "raman_active": true, "kinetic_energy": "S 88%", "motion": "bends P₂S₇ groups"}, {"frequency_cm-1": 252, "symmetry": "Ag", "relative_intensity": null, "raman_active": true, "kinetic_energy": "S 86%", "motion": "bends P₂S₇ groups"}, {"frequency_cm-1": 258, "symmetry": "Bg", "relative_intensity": null, "raman_active": true, "kinetic_energy": "S 87%", "motion": "bends P₂S₇ groups"}, {"frequency_cm-1": 259, "symmetry": "Au (∥ b)", "relative_intensity": 8, "raman_active": false, "kinetic_energy": "S 85%", "motion": "bends P₂S₇ groups"}, {"frequency_cm-1": 259, "symmetry": "Ag", "relative_intensity": null, "raman_active": true, "kinetic_energy": "S 85%", "motion": "bends P₂S₇ groups"}, {"frequency_cm-1": 265, "symmetry": "Bu (⊥ b)", "relative_intensity": 4, "raman_active": false, "kinetic_energy": "S 89%", "motion": "bends P₂S₇ groups"}, {"frequency_cm-1": 267, "symmetry": "Au (∥ b)", "relative_intensity": 2, "raman_active": false, "kinetic_energy": "S 83%, P 17%", "motion": "bends P₂S₇ groups"}, {"frequency_cm-1": 267, "symmetry": "Bg", "relative_intensity": null, "raman_active": true, "kinetic_energy": "S 88%", "motion": "bends P₂S₇ groups"}, {"frequency_cm-1": 271, "symmetry": "Bu (⊥ b)", "relative_intensity": 15, "raman_active": false, "kinetic_energy": "S 89%", "motion": "bends P₂S₇ groups"}, {"frequency_cm-1": 271, "symmetry": "Ag", "relative_intensity": null, "raman_active": true, "kinetic_energy": "S 83%, P 16%", "motion": "bends P₂S₇ groups"}, {"frequency_cm-1": 272, "symmetry": "Bu (⊥ b)", "relative_intensity": 3, "raman_active": false, "kinetic_energy": "S 86%", "motion": "bends P₂S₇ groups"}, {"frequency_cm-1": 272, "symmetry": "Ag", "relative_intensity": null, "raman_active": true, "kinetic_energy": "S 90%", "motion": "bends P₂S₇ groups"}, {"frequency_cm-1": 282, "symmetry": "Au (∥ b)", "relative_intensity": 4, "raman_active": false, "kinetic_energy": "S 91%", "motion": "bends P₂S₇ groups"}, {"frequency_cm-1": 283, "symmetry": "Bg", "relative_intensity": null, "raman_active": true, "kinetic_energy": "S 85%", "motion": "bends P₂S₇ groups"}, {"frequency_cm-1": 299, "symmetry": "Ag", "relative_intensity": null, "raman_active": true, "kinetic_energy": "S 75%, P 25%", "motion": "bends P₂S₇ groups"}, {"frequency_cm-1": 300, "symmetry": "Bu (⊥ b)", "relative_intensity": 3, "raman_active": false, "kinetic_energy": "S 75%, P 25%", "motion": "bends P₂S₇ groups"}, {"frequency_cm-1": 301, "symmetry": "Bg", "relative_intensity": null, "raman_active": true, "kinetic_energy": "S 78%, P 22%", "motion": "bends P₂S₇ groups"}, {"frequency_cm-1": 303, "symmetry": "Au (∥ b)", "relative_intensity": 0, "raman_active": false, "kinetic_energy": "S 76%, P 24%", "motion": "bends P₂S₇ groups"}, {"frequency_cm-1": 397, "symmetry": "Ag", "relative_intensity": null, "raman_active": true, "kinetic_energy": "S 80%, P 20%", "motion": "stretches P–S antisymmetrically"}, {"frequency_cm-1": 397, "symmetry": "Au (∥ b)", "relative_intensity": 13, "raman_active": false, "kinetic_energy": "S 80%, P 20%", "motion": "stretches P–S antisymmetrically"}, {"frequency_cm-1": 397, "symmetry": "Bg", "relative_intensity": null, "raman_active": true, "kinetic_energy": "S 79%, P 20%", "motion": "stretches P–S antisymmetrically"}, {"frequency_cm-1": 399, "symmetry": "Bu (⊥ b)", "relative_intensity": 35, "raman_active": false, "kinetic_energy": "S 82%, P 18%", "motion": "stretches P–S antisymmetrically"}, {"frequency_cm-1": 406, "symmetry": "Bg", "relative_intensity": null, "raman_active": true, "kinetic_energy": "S 93%", "motion": "stretches P–S symmetrically"}, {"frequency_cm-1": 407, "symmetry": "Au (∥ b)", "relative_intensity": 1, "raman_active": false, "kinetic_energy": "S 93%", "motion": "stretches P–S symmetrically"}, {"frequency_cm-1": 408, "symmetry": "Ag", "relative_intensity": null, "raman_active": true, "kinetic_energy": "S 93%", "motion": "stretches P–S symmetrically"}, {"frequency_cm-1": 408, "symmetry": "Bu (⊥ b)", "relative_intensity": 0, "raman_active": false, "kinetic_energy": "S 93%", "motion": "stretches P–S symmetrically"}, {"frequency_cm-1": 461, "symmetry": "Ag", "relative_intensity": null, "raman_active": true, "kinetic_energy": "S 68%, P 32%", "motion": "stretches P–S"}, {"frequency_cm-1": 464, "symmetry": "Au (∥ b)", "relative_intensity": 32, "raman_active": false, "kinetic_energy": "S 67%, P 33%", "motion": "stretches P–S"}, {"frequency_cm-1": 464, "symmetry": "Bu (⊥ b)", "relative_intensity": 100, "raman_active": false, "kinetic_energy": "S 66%, P 34%", "motion": "stretches P–S"}, {"frequency_cm-1": 465, "symmetry": "Bg", "relative_intensity": null, "raman_active": true, "kinetic_energy": "S 68%, P 32%", "motion": "stretches P–S"}, {"frequency_cm-1": 528, "symmetry": "Ag", "relative_intensity": null, "raman_active": true, "kinetic_energy": "P 56%, S 44%", "motion": "stretches P–S symmetrically"}, {"frequency_cm-1": 529, "symmetry": "Bg", "relative_intensity": null, "raman_active": true, "kinetic_energy": "P 56%, S 44%", "motion": "stretches P–S symmetrically"}, {"frequency_cm-1": 531, "symmetry": "Bu (⊥ b)", "relative_intensity": 3, "raman_active": false, "kinetic_energy": "P 57%, S 43%", "motion": "stretches P–S symmetrically"}, {"frequency_cm-1": 533, "symmetry": "Au (∥ b)", "relative_intensity": 2, "raman_active": false, "kinetic_energy": "P 57%, S 43%", "motion": "stretches P–S symmetrically"}, {"frequency_cm-1": 575, "symmetry": "Bu (⊥ b)", "relative_intensity": 0, "raman_active": false, "kinetic_energy": "P 61%, S 39%", "motion": "stretches P–S antisymmetrically"}, {"frequency_cm-1": 575, "symmetry": "Ag", "relative_intensity": null, "raman_active": true, "kinetic_energy": "P 61%, S 39%", "motion": "stretches P–S antisymmetrically"}, {"frequency_cm-1": 576, "symmetry": "Au (∥ b)", "relative_intensity": 11, "raman_active": false, "kinetic_energy": "P 61%, S 39%", "motion": "stretches P–S antisymmetrically"}, {"frequency_cm-1": 581, "symmetry": "Bg", "relative_intensity": null, "raman_active": true, "kinetic_energy": "P 60%, S 40%", "motion": "stretches P–S antisymmetrically"}, {"frequency_cm-1": 584, "symmetry": "Au (∥ b)", "relative_intensity": 2, "raman_active": false, "kinetic_energy": "P 61%, S 39%", "motion": "stretches P–S antisymmetrically"}, {"frequency_cm-1": 584, "symmetry": "Bg", "relative_intensity": null, "raman_active": true, "kinetic_energy": "P 61%, S 39%", "motion": "stretches P–S antisymmetrically"}, {"frequency_cm-1": 585, "symmetry": "Ag", "relative_intensity": null, "raman_active": true, "kinetic_energy": "P 62%, S 38%", "motion": "stretches P–S antisymmetrically"}, {"frequency_cm-1": 589, "symmetry": "Bu (⊥ b)", "relative_intensity": 92, "raman_active": false, "kinetic_energy": "P 60%, S 40%", "motion": "stretches P–S antisymmetrically"}, {"frequency_cm-1": 591, "symmetry": "Au (∥ b)", "relative_intensity": 62, "raman_active": false, "kinetic_energy": "P 62%, S 38%", "motion": "stretches P–S antisymmetrically"}, {"frequency_cm-1": 595, "symmetry": "Bg", "relative_intensity": null, "raman_active": true, "kinetic_energy": "P 63%, S 37%", "motion": "stretches P–S antisymmetrically"}, {"frequency_cm-1": 596, "symmetry": "Bu (⊥ b)", "relative_intensity": 10, "raman_active": false, "kinetic_energy": "P 61%, S 39%", "motion": "stretches P–S antisymmetrically"}, {"frequency_cm-1": 601, "symmetry": "Ag", "relative_intensity": null, "raman_active": true, "kinetic_energy": "P 60%, S 39%", "motion": "stretches P–S antisymmetrically"}, {"frequency_cm-1": 611, "symmetry": "Ag", "relative_intensity": null, "raman_active": true, "kinetic_energy": "P 65%, S 35%", "motion": "stretches P–S antisymmetrically"}, {"frequency_cm-1": 621, "symmetry": "Bu (⊥ b)", "relative_intensity": 72, "raman_active": false, "kinetic_energy": "P 65%, S 35%", "motion": "stretches P–S antisymmetrically"}, {"frequency_cm-1": 621, "symmetry": "Bg", "relative_intensity": null, "raman_active": true, "kinetic_energy": "P 63%, S 37%", "motion": "stretches P–S antisymmetrically"}, {"frequency_cm-1": 621, "symmetry": "Au (∥ b)", "relative_intensity": 42, "raman_active": false, "kinetic_energy": "P 64%, S 36%", "motion": "stretches P–S antisymmetrically"}]}, "structure": {"cell": {"a": 9.789, "b": 12.351, "c": 9.064, "beta": 90.4}, "sites": [["K", "4e", 0.1003, 0.1938, 0.1317], ["Pu", "4e", 0.3591, 0.6408, 0.6099], ["P", "4e", 0.2269, 0.6014, 0.9784], ["P", "4e", 0.3117, 0.0385, 0.804], ["S", "4e", 0.132, 0.7084, 0.1105], ["S", "4e", 0.1344, 0.5554, 0.7901], ["S", "4e", 0.1642, 0.5222, 0.4337], ["S", "4e", 0.2483, 0.0537, 0.5802], ["S", "4e", 0.3497, 0.1957, 0.8526], ["S", "4e", 0.4114, 0.6664, 0.929], ["S", "4e", 0.4796, 0.5571, 0.3227]], "relaxed_in": "r²SCAN", "starting_structure": "a measured one from the Crystallography Open Database"}, "ground_state": {"method": "r²SCAN", "program": "dft", "energy_above_hull_meV_per_atom": 0, "magnetic_order": "ferromagnetic", "kind_of_order_is_decided_in_this_method": false}, "notes_on_the_results": {"notes": ["HSE06 gave no electronic permittivity. One of its runs stopped before its end. So PBEsol stood in for HSE06, with a U of 4 eV on Pu. In our tests PBEsol+U's value was 8 to 34% above HSE06's in seven magnets, and 81% in one with a narrow gap, so it doesn't compare well with another crystal's in HSE06.", "The second strongest line, at 589 cm⁻¹, is 92% as strong as the strongest, so a small error could make them change places.", "The Born charges, as means over directions and each element's atoms, are 1.43 for K, 3.17 for Pu, 2.57 for P and −1.39 for S. A line's dipole needn't follow from the mean Born charges, since their principal values run from 1.14 to 1.74 for K, from 2.03 to 3.79 for Pu, from 1.50 to 3.50 for P and from −2.53 to −0.45 for S.", "The remaining notes are on the crystal's structure and ground state.", "The ground state's moments on plutonium are the spins alone, without the orbital moments that spin–orbit coupling brings. The real moments on plutonium, and their order, may be quite different, or they may vanish.", "The magnetic order is undecided, since the lowest states are too close to rank with confidence.", "The ground state's band edges weren't searched for again with spin–orbit coupling, so its gap with that may be too wide."]}, "run_times": {"this_property": ["r²SCAN finite-difference Γ-point phonons with their ground state (44 atoms, 24 k-points, spin-polarised): 3.5 h on 16 vCPUs (Intel Xeon).", "r²SCAN single point with Berry-phase polarisation, 67 runs (44 atoms, 48 k-points, spin-polarised): 10 to 50 min each on 16 vCPUs (Intel Xeon), summing to 28 h.", "HSE06 single point (44 atoms, 8 k-points, spin-polarised): 1.7 h on 16 vCPUs (Intel Xeon).", "HSE06 DFPT permittivity and Born charges with their ground state, unfinished (44 atoms, 8 k-points, spin-polarised): 10 h on 32 vCPUs (Intel Xeon).", "PBEsol+U single point, 3 runs (44 atoms, spin-polarised): from 64 s (12 k-points) to 2.2 min (36 k-points) on 16 vCPUs (Intel Xeon), summing to 5.0 min.", "PBEsol+U search for the lowest filling of the orbitals (44 atoms, 4 k-points, spin-polarised, light settings): 3.4 min on 16 vCPUs (Intel Xeon).", "PBEsol+U single point with band energies, 3 runs (44 atoms, 36 k-points, spin-polarised): from 1.8 min (bands at 9 k-points) to 6.2 min (bands at 50 k-points) on 16 vCPUs (Intel Xeon), summing to 11 min.", "PBEsol+U DFPT permittivity and Born charges with their ground state (44 atoms, 16 k-points, 128-point k-mesh for the field's response in a reduced basis, spin-polarised): 23 min on 32 vCPUs (Intel Xeon).", "Together these used 875 vCPU-hours."]}}